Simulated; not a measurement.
{"formula": "Sr3Ga2P4", "space_group": "C2/c", "property": "doping limits", "method": {"name": "r²SCAN supercells of the charged native defects, at one k-point, corrected for their size, and set against HSE06's band edges", "program": "VASP 6.6.1, with our DFT code for the band edges and the permittivity, and pydefect 0.10.1 for the correction", "known_error": "Where two crystals' limits differed by 0.75 eV or more, the one with the lower value had reached the higher measured carrier density in 26 of 26 p-type pairs, mostly against three oxides, and 36 of 47 n-type ones, and in wide gaps the limits can be too hopeful by 0.7 eV or more."}, "notes": ["The limits are from vacancies of Sr, Ga and P; interstitial Sr, Ga and P; the antisites P on Sr, P on Ga, Sr on P, Ga on Sr, Sr on Ga and Ga on P. Net charges are in brackets, with any spin. With its electrons paired, each is taken at its usual charges, or, if it has none, at growing charges of both signs, up to one that is too great for it, and beyond 4 only as far as its ions' full charges lead. Unpaired electrons are tried where one of those states has a level for them. A listed state needn't be the defect's stable one anywhere in the gap, and at a high charge may include carriers that the host traps beside it. The supercell has 54 atoms, and its images lie 10.2 Å apart. There, at one mean-value k-point, away from Γ, VASP relaxed 106 defect structures with PBEsol, and then, with r²SCAN, each defect's best at each charge that it held. A relaxation stops, often at its first step in the second functional, once it is predicted to gain under 4 meV more in the first or 8 meV in the second, and that gain is counted. One that runs out of steps may have up to 50 meV left. The size correction (after Kumagai and Oba) uses a static permittivity of 14.8 to 18.5 by axis.", "A limit is the Fermi level at which the first of these native defects costs nothing, and says nothing of whether a dopant dissolves or is shallow.", "The remaining notes are on the crystal's structure and ground state.", "The gap in r²SCAN is typically 20 to 30% too narrow, by our tests."], "caution": "The crystal's structure or ground state is in some doubt; see the notes after the results.", "values": {"host_band_gap_eV": 1.77, "p_type_limit_above_valence_band_eV": -0.19, "n_type_limit_below_conduction_band_eV": 0.1, "growth_for_these_limits": "the best for each doping"}, "structure": {"cell": {"a": 13.201, "b": 10.219, "c": 6.661, "beta": 90.41}, "sites": [["Sr", "4e", 0, 0.1003, 0.25], ["Sr", "8f", 0.1235, 0.3712, 0.5393], ["Ga", "8f", 0.2037, 0.1205, 0.9174], ["P", "8f", 0.1194, 0.3231, 0.0224], ["P", "8f", 0.1581, 0.0817, 0.5757]], "relaxed_in": "r²SCAN", "starting_structure": "a calculated one from the Materials Project"}, "ground_state": {"method": "r²SCAN", "program": "our DFT code", "energy_above_hull_meV_per_atom": 0, "magnetic_order": "none"}, "notes_on_the_results": {"notes": ["Aligned by the mean electrostatic potential, HSE06's valence-band top lies 0.24 eV below r²SCAN's, and its conduction-band bottom 0.11 eV above r²SCAN's, whose gap is 1.42 eV with the supercell's settings. The chemical potentials are bounded by the crystal's competing phases, calculated in our DFT code with r²SCAN at 0 K. Any lower form of its own formula is ignored.", "p-type limit: −0.19 eV, counted from the valence-band top into the gap, and so inside the band. Only with the Fermi level there would interstitial Ga (3+) and P on Ga (2+) cost nothing. By HSE06's edges that is too near the edge to tell whether p-type doping is hindered. This is in the growth that favours p-type doping most, with chemical potentials, counted from the elements at 0 K, of −2.04 eV for Sr, −0.66 eV for Ga and −0.52 eV for P, in equilibrium with solid Sr₃GaP₃.", "In that growth, with the Fermi level at the valence-band top, the formation energies, in the order in which the donors would pin it, are 0.57 eV for interstitial Ga (3+), 0.38 eV for P on Ga (2+), 0.98 eV for the P vacancy (3+), 2.14 eV for interstitial P (4+, spin 1/2), 1.09 eV for the P vacancy (2+, spin 1/2), 1.11 eV for interstitial Ga (2+, spin 1/2), 1.70 eV for interstitial P (3+), 3.38 eV for Sr on P (5+), 2.88 eV for Sr on P (4+, spin 1/2), 2.57 eV for Sr on P (3+), 1.74 eV for interstitial P (2+, spin 1/2), 0.98 eV for interstitial P (+), 2.00 eV for interstitial Sr (2+), 1.01 eV for P on Ga (+, spin 1/2), 1.27 eV for the P vacancy (+), 1.38 eV for Ga on Sr (+), 1.62 eV for interstitial Ga (+), 3.49 eV for Sr on P (2+, spin 1/2), 1.99 eV for P on Sr (+), 3.38 eV for interstitial Sr (+, spin 1/2) and 4.21 eV for Sr on P (+). Where a defect costs more at a greater charge, by these energies it never takes that charge with the Fermi level in the gap. Interstitial Ga (3+) has 4 P at 2.44 to 2.49 Å.", "n-type limit: 0.10 eV, counted from the conduction-band bottom into the gap. With the Fermi level there, the Sr vacancy (2−) and the Ga vacancy (3−) cost nothing. By HSE06's edges that is too near the edge to tell whether n-type doping is hindered. This is in the growth that favours n-type doping most, with chemical potentials, counted from the elements at 0 K, of −1.71 eV for Sr, −0.17 eV for Ga and −1.00 eV for P, in equilibrium with solid Sr₃GaP₃ and solid SrGa₄ from the Materials Project.", "In that growth, with the Fermi level at the conduction-band bottom, the formation energies, in the order in which the acceptors would pin it, are −0.21 eV for the Sr vacancy (2−), −0.30 eV for the Ga vacancy (3−), 0.42 eV for Ga on P (2−), 1.11 eV for P on Sr (3−), 0.87 eV for the Ga vacancy (2−, spin 1/2), 0.50 eV for Ga on Sr (−), 0.76 eV for Ga on P (−, spin 1/2), 2.67 eV for interstitial P (3−), 0.93 eV for interstitial P (−), 0.94 eV for the P vacancy (−), 1.96 eV for P on Sr (2−, spin 1/2), 1.17 eV for Sr on Ga (−), 2.04 eV for P on Sr (−) and 5.18 eV for Sr on P (−). Where a defect costs more at a greater charge, by these energies it never takes that charge with the Fermi level in the gap. Around the Sr vacancy (2−), its 6 nearest P (at first 3.00 to 3.48 Å away) move by up to 0.2 Å outwards and 0.1 Å inwards, and its nearest Ga (at first 3.43 Å away) moves about 0.1 Å inwards.", "P on Sr (3+) and P on Sr (2+) are left out, since each doesn't hold that charge here, and takes electrons from the valence band or from distant atoms. The P vacancy (3−), the P vacancy (2−), interstitial P (2−), P on Sr (5−), P on Sr (4−), Sr on P (3−) and Sr on P (2−) are left out, since each doesn't hold that charge here, and gives electrons to the conduction band or to distant atoms. Whether a defect holds a charge was tested only in PBEsol or r²SCAN, so a state that is left out might be held with the Fermi level between r²SCAN's band edge and HSE06's. Both limits lie beyond r²SCAN's own band edges, so such a state could pin the Fermi level sooner. A hole or an electron in a wide orbital that is made of a band's own states is taken to move with that band's edge from r²SCAN to HSE06. The formation energies above include that change, which is 0.11 eV for interstitial Sr (+, spin 1/2) and 0.22 eV for Sr on P (−).", "The remaining notes are on the crystal's structure and ground state.", "Learned potentials relaxed some other structures of this formula and put them higher, and DFT didn't calculate them, so one may still be lower."]}, "run_times": {"this_property": ["Our DFT code, r²SCAN single point (18 atoms, 24 k-points): 11 s on 4 vCPUs (AMD EPYC).", "Our DFT code, HSE06 single point with band energies (18 atoms, 36 k-points, bands at 4 k-points): 2.8 min on 32 vCPUs (AMD EPYC).", "Our DFT code, r²SCAN single point with band energies (18 atoms, 50 k-points, bands at 4 k-points): 15 s on 4 vCPUs (AMD EPYC).", "Our DFT code, r²SCAN DFPT Γ-point phonons, permittivity and Born charges with their ground state (18 atoms, 32 k-points, further k-points of its own for the field's response): 2.4 min on 16 vCPUs (AMD EPYC).", "pydefect, finite-size charge corrections, 141 runs: 2 to 3 s each on 4 vCPUs, summing to 6.1 min.", "Its runs, timed or not, include those on the perfect crystal, and any on an element, but not those behind its hull of competing phases."]}}